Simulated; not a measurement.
{"formula": "La3Ti4O12", "space_group": "Amm2", "property": "electric field gradients and quadrupole couplings", "method": {"name": "r²SCAN+U (U = 1.4 eV on Ti)", "program": "dft", "known_error": "In our tests on 74 crystals, none a known magnet or with a U, 83 quadrupole couplings lay typically 10% from the measured ones, but small ones can be far off, and in four salts with nearly degenerate d orbitals Fe's Mössbauer splittings were mostly 1.6 to 3 times too large."}, "notes": ["The gradients are for atoms at rest. Vzz is the tensor's principal value of largest size. A coupling is the size of eQVzz/h, for the isotope's tabulated quadrupole moment Q (Stone, IAEA, INDC(NDS)-0833, 2021). A site's number counts its element's sites in the structure's order.", "At Ti, O1, O2, O3, O4 and O5, a coarser mesh of k-points may change the gradient by up to a quarter, or by 0.04 × 10²¹ V/m² where it is small.", "The gradients are those of the magnetic state, whose order, uneven filling of the orbitals or slight distortion can give a site a gradient or an asymmetry that the structure's symmetry forbids. Where it makes a site's atoms differ, the largest is given. An NQR line leaves out the hyperfine field of that order, which would split it.", "The remaining notes are on the crystal's structure and ground state.", "r²SCAN+U can choose the wrong magnetic order, or give one to a crystal that really has none."], "caution": "The crystal's structure or ground state is in some doubt; see the notes after the results.", "structure": {"cell": {"a": 7.784, "b": 7.741, "c": 7.848}, "sites": [["La", "2a", 0, 0, 0], ["La", "2a", 0, 0, 0.4946], ["La", "2b", 0.5, 0, 0.4945], ["Ti", "8f", 0.2584, 0.2499, 0.7481], ["O", "4c", 0.1995, 0, 0.7515], ["O", "4c", 0.2807, 0, 0.2594], ["O", "4d", 0, 0.207, 0.2456], ["O", "4e", 0.5, 0.2112, 0.7431], ["O", "8f", 0.2381, 0.2381, 0.4998]], "relaxed_in": "r²SCAN+U (U = 1.4 eV on Ti)", "starting_structure": "a calculated one from the Materials Project"}, "values": {"sites": {"La1": {"Vzz_1e21_V_per_m2": -12.8, "asymmetry": 0.01, "Vzz_axis": "along c", "isotope": "139La", "quadrupole_coupling_size_MHz": 63.7, "highest_NQR_line_MHz": 13.7}, "La2": {"Vzz_1e21_V_per_m2": -5.15, "asymmetry": 0.34, "Vzz_axis": "along c", "isotope": "139La", "quadrupole_coupling_size_MHz": 25.6, "highest_NQR_line_MHz": 5.43}, "La3": {"Vzz_1e21_V_per_m2": -8.61, "asymmetry": 0.24, "Vzz_axis": "along c", "isotope": "139La", "quadrupole_coupling_size_MHz": 42.9, "highest_NQR_line_MHz": 9.14}, "Ti": {"Vzz_1e21_V_per_m2": 1.47, "asymmetry": 0.76, "isotope": "49Ti", "quadrupole_coupling_size_MHz": 8.77, "highest_NQR_line_MHz": 1.76}, "O1": {"Vzz_1e21_V_per_m2": -1.86, "asymmetry": 0.52, "isotope": "17O", "quadrupole_coupling_size_MHz": 1.15, "highest_NQR_line_MHz": 0.329}, "O2": {"Vzz_1e21_V_per_m2": -2.22, "asymmetry": 0.14, "isotope": "17O", "quadrupole_coupling_size_MHz": 1.37, "highest_NQR_line_MHz": 0.41}, "O3": {"Vzz_1e21_V_per_m2": 1.38, "asymmetry": 0.76, "isotope": "17O", "quadrupole_coupling_size_MHz": 0.855, "highest_NQR_line_MHz": 0.236}, "O4": {"Vzz_1e21_V_per_m2": -2.94, "asymmetry": 0.49, "isotope": "17O", "quadrupole_coupling_size_MHz": 1.82, "highest_NQR_line_MHz": 0.524}, "O5": {"Vzz_1e21_V_per_m2": -2.14, "asymmetry": 0.14, "isotope": "17O", "quadrupole_coupling_size_MHz": 1.33, "highest_NQR_line_MHz": 0.396}}}, "ground_state": {"method": "r²SCAN+U", "program": "dft", "energy_above_hull_meV_per_atom": 35, "magnetic_order": "ferromagnetic", "kind_of_order_is_decided_in_this_method": false}, "notes_on_the_results": {"notes": ["The remaining notes are on the crystal's structure and ground state.", "Another structure of this formula, one built by analogy with a form of Nd₃Ti₄O₁₂, in space group Pnma, lies 24 meV per atom below the crystal.", "The magnetic order is undecided, since a rougher run with opposed spins, which are slight within the atomic spheres, ended near or below parallel spins and wasn't followed up.", "The electrons with a U may settle in several states, and this is the lowest that a search found in this cell.", "The crystal comes out as a metal with its U, which suits insulators: a U favours moments, and an order of charges or orbitals that would open a gap can be missed."]}, "run_times": {"this_property": ["r²SCAN+U single point with electric field gradients, 2 runs (19 atoms, spin-polarised): 1.7 min (392 k-points) and 3.3 min (784 k-points) on 16 vCPUs (Intel Xeon)."]}}